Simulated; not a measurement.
{"formula": "AlPO4", "space_group": "P6_222", "property": "Raman spectrum", "method": {"name": "harmonic modes at Γ, from force constants, Born charges and Raman tensors by perturbation theory in r²SCAN, with Placzek's formula for a powder's areas at 532 nm and 300 K, off resonance", "program": "The DFT code, with our own scripts for the modes, their symmetries and their areas", "known_error": "In our tests on 40 insulators, half of 110 measured Raman lines were met within 1.4%, and nine in ten within 7%; none of those crystals had an imaginary mode at Γ."}, "notes": ["Strongest means of largest area. Widths aren't calculated, and a narrow line may stand taller.", "A mode whose frequency is imaginary or zero has no Raman strength.", "Only a few kinds of bond are examined in naming a mode's motion, so it may also stretch others.", "A negative frequency is an imaginary one.", "The remaining notes are on the crystal's structure and ground state.", "A real form can lie above another if it is made at high pressure or temperature. DFT can also misrank two forms, as r²SCAN puts rutile above anatase, and hcp Co above bcc.", "The gap in r²SCAN is typically 20 to 30% too narrow, by our tests."], "caution": "Some of these results are doubtful; see the notes after them.", "structure": {"cell": {"a": 5.122, "c": 11.27}, "sites": [["Al", "3c", 0.5, 0, 0], ["P", "3d", 0.5, 0, 0.5], ["O", "12k", 0.1939, 0.4203, 0.2441]], "relaxed_in": "r²SCAN", "starting_structure": "a measured one from the Crystallography Open Database"}, "values": {"lines_allowed_by_symmetry": 20, "strongest_line_cm-1": null, "strongest_line_percent_of_area": null, "strongest_line_efficiency_1e-9_per_cm_per_sr": null, "total_efficiency_1e-9_per_cm_per_sr": null, "lines": [{"frequency_cm-1": -64, "symmetry": "E1", "area_percent_of_strongest": null, "kinetic_energy_and_motion": "O 95%; turns PO₄ groups"}, {"frequency_cm-1": 58, "symmetry": "E1", "area_percent_of_strongest": null, "kinetic_energy_and_motion": "O 93%; turns PO₄ groups"}, {"frequency_cm-1": 163, "symmetry": "E2", "area_percent_of_strongest": null, "kinetic_energy_and_motion": "O 83%, P 16%"}, {"frequency_cm-1": 165, "symmetry": "E1", "area_percent_of_strongest": null, "kinetic_energy_and_motion": "O 58%, Al 21%, P 21%"}, {"frequency_cm-1": 270, "symmetry": "E2", "area_percent_of_strongest": null, "kinetic_energy_and_motion": "O 75%, Al 19%"}, {"frequency_cm-1": 391, "symmetry": "A1", "area_percent_of_strongest": null, "kinetic_energy_and_motion": "O 100%; bends PO₄ groups"}, {"frequency_cm-1": 393, "symmetry": "E2", "area_percent_of_strongest": null, "kinetic_energy_and_motion": "O 97%; bends PO₄ groups"}, {"frequency_cm-1": 394, "symmetry": "E1", "area_percent_of_strongest": null, "kinetic_energy_and_motion": "Al 55%, O 42%"}, {"frequency_cm-1": 419, "symmetry": "E2", "area_percent_of_strongest": null, "kinetic_energy_and_motion": "O 99%; bends PO₄ groups"}, {"frequency_cm-1": 441, "symmetry": "A1", "area_percent_of_strongest": null, "kinetic_energy_and_motion": "O 100%; bends PO₄ groups"}, {"frequency_cm-1": 465, "symmetry": "E1", "area_percent_of_strongest": null, "kinetic_energy_and_motion": "O 75%, Al 17%; bends PO₄ groups"}, {"frequency_cm-1": 537, "symmetry": "E2", "area_percent_of_strongest": null, "kinetic_energy_and_motion": "O 53%, Al 42%"}, {"frequency_cm-1": 641, "symmetry": "E2", "area_percent_of_strongest": null, "kinetic_energy_and_motion": "P 40%, O 33%, Al 27%"}, {"frequency_cm-1": 674, "symmetry": "E1", "area_percent_of_strongest": null, "kinetic_energy_and_motion": "Al 47%, P 39%; stretches Al–O"}, {"frequency_cm-1": 749, "symmetry": "E1", "area_percent_of_strongest": null, "kinetic_energy_and_motion": "P 37%, Al 32%, O 30%; bends PO₄ groups"}, {"frequency_cm-1": 1124, "symmetry": "E1", "area_percent_of_strongest": null, "kinetic_energy_and_motion": "O 69%, P 30%; stretches P–O antisymmetrically"}, {"frequency_cm-1": 1139, "symmetry": "E1", "area_percent_of_strongest": null, "kinetic_energy_and_motion": "O 71%, P 28%; stretches P–O antisymmetrically"}, {"frequency_cm-1": 1159, "symmetry": "A1", "area_percent_of_strongest": null, "kinetic_energy_and_motion": "O 100%; stretches P–O symmetrically"}, {"frequency_cm-1": 1178, "symmetry": "E2", "area_percent_of_strongest": null, "kinetic_energy_and_motion": "O 93%; stretches P–O symmetrically"}, {"frequency_cm-1": 1264, "symmetry": "E2", "area_percent_of_strongest": null, "kinetic_energy_and_motion": "O 68%, P 30%; stretches P–O antisymmetrically"}], "optical_modes_by_where_symmetry_allows_them": {"Raman": "3A1 + 8E2", "infrared": "4A2", "Raman and infrared": "9E1", "neither Raman nor infrared": "5B1 + 5B2"}, "mean_electronic_permittivity": 2.2}, "measured": ["Measured on AlPO4 (P3221): electronic permittivity 2.32 (in the basal plane, optical value quoted from Weber's handbook).", "Measured on AlPO4 (P3221): electronic permittivity 2.35 (along c, optical value quoted from Weber's handbook)."], "ground_state": {"method": "r²SCAN", "program": "dft", "energy_above_hull_meV_per_atom": 14, "magnetic_order": "none"}, "notes_on_the_results": {"notes": ["By the unsettled areas, the line of largest area above 50 cm⁻¹, at 441 cm⁻¹ and of symmetry A1, has an efficiency of 16.3 × 10⁻⁹ per cm and steradian, and 34% of the area of all the transverse lines above 50 cm⁻¹. Together, they have 48.4 × 10⁻⁹ per cm and steradian.", "The line at 58 cm⁻¹ is 76% as strong as the strongest, so the calculation's error could make them change places.", "No strongest line or area counts as a value, since the structure is unstable as calculated.", "In the vibration at 441 cm⁻¹, with the largest move of an atom taken as 0.1 Å, the first-order changes of length include +0.02 Å for P–O (1.52 Å long) and +0.03 Å for Al–O (1.73 Å long).", "An imaginary frequency means that in r²SCAN the crystal would distort along that vibration. Moving the atoms along the vibration at 75i cm⁻¹ would lower the space group to P3_221.", "Polar modes are given at their transverse frequencies, with only the Raman area that is scattered within about 15 cm⁻¹ of those. Their longitudinal and oblique waves scatter at other frequencies, up to 1272 cm⁻¹, and are left out of the lines, the total and the shares.", "An imaginary mode, B1 at 75i cm⁻¹, isn't Raman-active, and so isn't among the lines.", "Its harmonic spectrum, by frozen waves, has a mode of 75i cm⁻¹ at Γ, so the crystal may distort at 0 K, and all of this is for the undistorted structure.", "The remaining notes are on the crystal's structure and ground state.", "Its volume ends 5% larger than in the measured structure from which it began, which is beyond the usual error.", "The crystal lies 14 meV per atom above another structure of this formula, a measured one (COD 9010367) in space group P3_121."]}, "run_times": {"this_property": ["r²SCAN DFPT Γ-point phonons, permittivity and Born charges with their ground state (18 atoms, 50 k-points, further k-points of its own for the field's response): 21 s on 16 vCPUs (AMD EPYC).", "r²SCAN DFPT Raman tensors and χ⁽²⁾ with their ground state (18 atoms, 18 k-points, 32-point k-mesh for the density and further k-points of its own for the field's response): 22 s on 16 vCPUs (AMD EPYC).", "Together these used 11 vCPU-minutes."]}}